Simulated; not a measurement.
{"formula": "La2UPuN6", "space_group": "P2_1/c", "property": "electric field gradients and quadrupole couplings", "method": {"name": "r²SCAN", "program": "dft", "known_error": "In our tests on 74 crystals, none a known magnet or with a U, 83 quadrupole couplings lay typically 10% from the measured ones, but small ones can be far off, and in four salts with nearly degenerate d orbitals Fe's Mössbauer splittings were mostly 1.6 to 3 times too large."}, "notes": ["The gradients are for atoms at rest. Vzz is the tensor's principal value of largest size. A coupling is the size of eQVzz/h, for the isotope's tabulated quadrupole moment Q (Stone, IAEA, INDC(NDS)-0833, 2021). A site's number counts its element's sites in the structure's order.", "Spin–orbit coupling is left out, which can move the gradients at and beside U and Pu. In our tests it moved some heavy elements' by next to nothing, and Bi's in Bi₂Se₃ by over half.", "The gradients are those of the magnetic state, whose order, uneven filling of the orbitals or slight distortion can give a site a gradient or an asymmetry that the structure's symmetry forbids. Where it makes a site's atoms differ, the largest is given. An NQR line leaves out the hyperfine field of that order, which would split it.", "The remaining notes are on the crystal's structure and ground state.", "A partly filled 5f shell has several states in r²SCAN, and a calculation can end in one that is up to 0.1 eV per atom above the lowest, with another gap and another ranking of the magnetic orders. In our tests against measurement, r²SCAN bound U₂N₃ too strongly, by 0.12 to 0.15 eV per atom, though it had UN's formation energy right.", "r²SCAN puts the filled 5f levels of plutonium too high and the empty ones too low, so the real gap may be much wider than r²SCAN's.", "With spin–orbit coupling a gap in r²SCAN is usually too narrow, so it needn't be nearer the real one than the gap without.", "r²SCAN can choose the wrong magnetic order, or give one to a crystal that really has none."], "caution": "The crystal's structure or ground state is in some doubt; see the notes after the results.", "structure": {"cell": {"a": 5.892, "b": 6.063, "c": 10.256, "beta": 123.97}, "sites": [["La", "4e", 0.2618, 0.0463, 0.7554], ["U", "2a", 0, 0, 0], ["Pu", "2d", 0.5, 0, 0.5], ["N", "4e", 0.1398, 0.0285, 0.2353], ["N", "4e", 0.2902, 0.6846, 0.05], ["N", "4e", 0.3285, 0.1949, 0.0446]], "relaxed_in": "r²SCAN", "starting_structure": "a calculated one from the Alexandria database"}, "values": {"sites": {"La": {"Vzz_1e21_V_per_m2": -11.0, "asymmetry": 0.28, "isotope": "139La", "quadrupole_coupling_size_MHz": 54.8, "highest_NQR_line_MHz": 11.6}, "U": {"Vzz_1e21_V_per_m2": null}, "Pu": {"Vzz_1e21_V_per_m2": null}, "N1": {"Vzz_1e21_V_per_m2": 1.46, "asymmetry": 0.68, "Vzz_axis": "at 90° to its shortest bond (to U)", "isotope": "14N", "quadrupole_coupling_size_MHz": 0.722, "highest_NQR_line_MHz": 0.665}, "N2": {"Vzz_1e21_V_per_m2": -0.74, "asymmetry": 0.51, "Vzz_axis": "at 85° to its shortest bond (to Pu)", "isotope": "14N", "quadrupole_coupling_size_MHz": 0.367, "highest_NQR_line_MHz": 0.322}, "N3": {"Vzz_1e21_V_per_m2": -0.84, "asymmetry": 0.63, "Vzz_axis": "towards a neighbouring U", "isotope": "14N", "quadrupole_coupling_size_MHz": 0.414, "highest_NQR_line_MHz": 0.376}}}, "ground_state": {"method": "r²SCAN", "program": "dft", "energy_above_hull_meV_per_atom": 31, "magnetic_order": "ferromagnetic", "kind_of_order_is_decided_in_this_method": false}, "notes_on_the_results": {"notes": ["In 10²¹ V/m², Vzz comes out as +20.9 (asymmetry 0.42) at U and +72.9 (asymmetry 0.23) at Pu. That isn't given as a value, since the f shell may be partly filled, and this calculation can't be relied on for which of its orbitals are filled.", "By Löwdin's projections, N1's p orbital along the axis of Vzz holds 1.32 electrons, and the two across it 1.31 each on average; N2's p orbital along the axis of Vzz holds 1.32 electrons, and the two across it 1.28 each on average; N3's p orbital along the axis of Vzz holds 1.28 electrons, and the two across it 1.33 each on average. These counts move charge from anions to cations, so they compare only between sites with like neighbours, and to about 0.03 electron. In our tests an imbalance of under 0.2 electron followed the gradient poorly.", "The remaining notes are on the crystal's structure and ground state.", "The ground state's moments on plutonium are the spins alone, without the orbital moments that spin–orbit coupling brings. The real moments on plutonium, and their order, may be quite different, or they may vanish.", "The magnetic order is undecided, since the lowest states are too close to rank with confidence.", "The gap depends on the order: in r²SCAN and on the same k-points, another state, with opposed spins and no net moment, has a gap that is 0.14 eV wider."]}, "run_times": {"this_property": ["r²SCAN single point with electric field gradients (20 atoms, 144 k-points, spin-polarised): 2.1 min on 16 vCPUs (Intel Xeon).", "r²SCAN single point (20 atoms, 144 k-points, spin-polarised): 3.6 min on 16 vCPUs (Intel Xeon).", "Together these used 91 vCPU-minutes."]}}